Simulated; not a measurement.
{"formula": "MoO2ICl", "space_group": "Cc", "property": "refractive index and optical absorption", "method": {"name": "r²SCAN+rVV10 by independent particles, moved to HSE06's gap, without excitons, local fields, phonons or spin–orbit coupling", "program": "dft", "known_error": "In our tests on 54 crystals with direct gaps over 1.2 eV, it missed the refractive index measured below the gap by 3% on average, while Abbe numbers were about a quarter too high, and absorption near the edge was often only half the measured."}, "notes": ["Local fields would lower the index and the absorption most for light polarised perpendicular to its layers. In our tests on four layered semiconductors, that index less the one within the layers was 0.2 to 0.6 too high, so a large birefringence may be half the real one, and a small one many times too small or of the wrong sign. If p, d or f levels of I form a band edge, spin–orbit coupling mixes them, which can shrink the spread between polarisations.", "The onsets share the error of HSE06's gap. We have no test on such crystals, and in our tests on other compounds of early transition metals HSE06 was usually wider than the measured gap, mostly an edge of absorption, by 0.4 to 1.0 eV.", "Coordinates of k are in the reciprocal axes of the conventional cell.", "The remaining notes are on the crystal's structure and ground state.", "With spin–orbit coupling a gap in r²SCAN+rVV10 is usually too narrow, so it needn't be nearer the real one than the gap without."], "caution": "Some of these results are doubtful; see the notes after them.", "values": {"refractive_index_at_long_wavelengths": 3.19, "electronic_permittivity": 10.7, "refractive_index_at_589_nm": 2.28, "refractive_index_at_589_nm_by_polarisation": {"along c": 1.16, "perpendicular to the bc plane": 2.9, "along b": 2.78}, "birefringence_at_long_wavelengths": 1.687, "birefringence_at_589_nm": 1.742, "abbe_number": null, "onset_of_direct_absorption_at_1_per_μm_eV": 1.22, "onset_above_band_gap_eV": 0.02, "onset_of_direct_absorption_at_10_per_μm_eV": 1.27, "direct_absorption_at_589_nm_per_μm": 33, "efficiency_of_an_ideal_solar_cell_0.5_μm_thick_by_direct_absorption_percent": 32.4}, "structure": {"cell": {"a": 15.776, "b": 4.03, "c": 7.332, "beta": 103.43}, "sites": [["Mo", "4a", 0, 0.0928, 0], ["O", "4a", 0.0011, -0.0002, 0.7504], ["O", "4a", 0.0016, 0.4854, 0.5007], ["I", "4a", 0.1745, -0.0061, 0.5869], ["Cl", "4a", 0.3504, 0.4987, 0.9249]], "relaxed_in": "r²SCAN+rVV10", "starting_structure": "a calculated one from the Open Quantum Materials Database"}, "ground_state": {"method": "r²SCAN+rVV10", "program": "dft", "energy_above_hull_meV_per_atom": 22, "magnetic_order": "none"}, "notes_on_the_results": {"notes": ["Every transition is moved up by 0.32 eV, which makes the least direct gap 1.22 eV, as in HSE06. The band gap in HSE06 is 1.19 eV, and without phonons nothing is absorbed between the two.", "The transition across r²SCAN+rVV10's least direct gap, at a point near k = (0.11, 0, −0.17), is allowed: its Kane energy 2|p|²/m is 1.22 eV, as a mean over polarisations.", "Some polarisation reaches 1 per μm at 1.22 eV, and at 1.43 eV all of them do, a spread of 0.22 eV. The first polarisation lies along c and the last along b, 90° apart.", "Up to 8 eV, the mean ε₂, smoothed by 0.1 eV, has 5 peaks, of which the lowest in energy and the most prominent are 23 at 1.5 eV, 4.2 at 4.9 eV, 4.4 at 6.2 eV and 3.7 at 7.3 eV.", "Light of 589 nm lies above the direct gap, so the index there is the real part of a complex one, which we haven't tested and which can change fast with the wavelength. The mean index rises by 0.0529 from 656 to 486 nm, for an Abbe number of 24.0, which doesn't count, since the crystal absorbs at or near those wavelengths.", "The mean indices, the absorption, its onsets and the efficiency are from n and k averaged over the three principal polarisations, whose permittivities are the eigenvalues of the complex tensor. The electronic permittivity is the mean of those eigenvalues in the static limit, and so needn't be the mean index squared. At 589 nm the three polarisations have indices of 1.16, 2.78 and 2.90, and coefficients 4πk/λ of 58, 6.8 and 33 per μm. The onsets that are given for single polarisations are for linear ones, which needn't be these. Where the polarisations differ much, a real film or powder can be far from their mean, depending on its grains' size and orientation. Strong transitions at lower photon energies push at least one polarisation's ε₁ near or below zero there. Local fields and those transitions' lifetimes would move and weaken that resonance, so the values at this wavelength are only rough.", "Sunlight (AM1.5G) offers 40.3 mA/cm² above the band gap of 1.19 eV, of which a film 500 nm thick on a mirror, with no reflection at its front, absorbs 39.2. With only the radiative loss of a perfect absorber with that gap, a film's efficiency would be 32.4%.", "Spin–orbit coupling, which is left out, narrows the least direct gap by 0.19 eV, and may move the onsets by as much.", "The remaining notes are on the crystal's structure and ground state.", "At its size, the gap in r²SCAN+rVV10 is typically 20 to 40% too narrow, by our tests, and can be under half the real one."]}, "run_times": {"this_property": ["HSE06 single point with band energies (10 atoms, 80 k-points, bands at 8 k-points): 64 s on 16 vCPUs (Intel Xeon).", "HSE06 single point (10 atoms, 80 k-points): 29 s on 16 vCPUs (Intel Xeon).", "r²SCAN+rVV10 single point with independent-particle optics (10 atoms, 160 k-points, 80-point k-mesh for the optics, 103 bands, k·p interpolation between the k-points): 2.2 min on 4 vCPUs (Intel Xeon).", "r²SCAN+rVV10 single point with independent-particle optics (10 atoms, 160 k-points, 1 k-point for the optics, 25 empty bands): 2.2 min on 4 vCPUs (Intel Xeon).", "Together these used 42 vCPU-minutes."]}}